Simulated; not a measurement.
{"formula": "RuTe2", "space_group": "Pa-3", "property": "point defect", "of": {"defect": "Br on Te's site"}, "method": {"name": "r²SCAN supercell at one k-point, searched from several starting structures in PBEsol, corrected for its size, and set against HSE06's band edges", "program": "VASP 6.6.1, with our DFT code for the band edges and the permittivity, and pydefect 0.10.1 for the correction"}, "notes": ["Charges from +1 to −1 were calculated, in a supercell of 48 atoms whose images lie 11.2 Å apart. There, at one mean-value k-point, away from Γ, VASP relaxed eleven defect structures with PBEsol, and then, with r²SCAN, the best at each charge that the defect held. A relaxation stops, often at its first step in the second functional, once it is predicted to gain under 4 meV more in the first or 8 meV in the second, and that gain is counted. One that runs out of steps may have up to 50 meV left. The size correction (after Kumagai and Oba) uses a static permittivity of 23, from our DFT code's perturbation theory with r²SCAN. That functional gives this crystal a direct gap of only 0.51 eV, so the permittivity is a rough one, from a coarse k-mesh that avoids the points of high symmetry.", "Br₂ is taken as no richer than at 1000 K and 1 bar, and all else is at 0 K.", "Only the nearest neighbours are listed, so longer bonds may be left out.", "The remaining notes are on the crystal's structure and ground state.", "A real form can lie above another if it is made at high pressure or temperature. DFT can also misrank two forms, as r²SCAN puts rutile above anatase, and hcp Co above bcc."], "caution": "Some of these results are doubtful; see the notes after them.", "values": {"host_band_gap_eV": 0.74, "stable_charges": [1, 0], "transition_levels": [{"charges": "+1/0", "above_valence_band_eV": 0.73, "below_conduction_band_eV": 0.01, "kind": "shallow donor"}], "formation_energy_with_fermi_level_at_valence_band_top_eV": {"+1": 0.41, "0": 1.14}, "formation_energy_with_fermi_level_in_mid_gap_eV": 0.77, "growth_for_these_energies": {"favours_the_defect": "most", "chemical_potentials_from_elements_at_0_K_eV": {"Br": -1.08, "Te": -0.58}, "in_equilibrium_with": ["Br₂ gas at 1000 K and 1 bar", "elemental Ru"]}}, "structure": {"cell": {"a": 6.442}, "sites": [["Ru", "4a", 0, 0, 0], ["Te", "8c", 0.3734, 0.3734, 0.3734]], "relaxed_in": "r²SCAN", "starting_structure": "a measured one from the Crystallography Open Database"}, "ground_state": {"method": "r²SCAN", "program": "our DFT code", "energy_above_hull_meV_per_atom": 11, "magnetic_order": "none"}, "notes_on_the_results": {"notes": ["Aligned by the mean electrostatic potential, HSE06's valence-band top lies 0.37 eV below r²SCAN's, and its conduction-band bottom 0.07 eV above r²SCAN's, whose gap is 0.30 eV with the supercell's settings. These values leave out spin–orbit coupling, which narrows the ground state's gap by 0.02 eV. Unless it is said below, a deep level stays put while those edges move, so its depth changes by that edge's shift.", "The level (+1/0) is shallow: no deeper state of its electron was found by a search that began in PBEsol, and a hydrogen-like model with a calculated band mass of 0.28 free-electron masses binds it by under 0.01 eV.", "At a charge of +1, it has 3 Ru at 2.67 to 2.70 Å and 1 Te at 2.94 Å, where Te had 3 Ru at 2.67 Å and 1 Te at 2.82 Å.", "This method can miss carriers that trap themselves on low-spin Co in its oxides, so it may miss one on Ru here, and a shallow level may in truth be deep. At a charge of −1 the extra electrons spread widely from each of the search's usual starting structures that settled in PBEsol, whose conduction band lies too low. So four distorted starting structures were relaxed again at a k-point where that band lies 0.76 eV higher. None gave a settled structure with those electrons localised in the gap. A DX centre isn't ruled out.", "With the Fermi level at the valence-band top, the formation energy is 2.58 eV at a charge of −1. By these runs that charge is never stable, and in a larger cell the defect may not keep it.", "The remaining notes are on the crystal's structure and ground state.", "The crystal lies 11 meV per atom above another structure of this formula, a measured one (COD 1528256) in space group Pnnm.", "In r²SCAN, a gap as narrow as this crystal's is often half the real one, or less."], "on_the_method": {"known_error": "Twenty donors' levels were 0.15 eV from measured ones on average, but the seven deeper than 0.1 eV were 0.4 off and the worst 1.4; formation energies were 0.5 eV off for Schottky and Frenkel pairs, nearly all in halides, and a like calculation of neutral oxygen vacancies was 0.8 eV off."}}, "run_times": {"this_property": ["Our DFT code, r²SCAN single point (12 atoms, 32 k-points): 6 s on 4 vCPUs (AMD EPYC).", "Our DFT code, HSE06 single point with band energies (12 atoms, 54 k-points, bands at 2 k-points): 60 s on 16 vCPUs (AMD EPYC).", "Our DFT code, HSE06 single point (12 atoms, 54 k-points): 33 s on 16 vCPUs (AMD EPYC).", "Our DFT code, r²SCAN single point with band energies (12 atoms, 5×5×5 k-mesh, bands at 4 k-points): 8 s on 4 vCPUs (AMD EPYC).", "Our DFT code, r²SCAN DFPT permittivity and Born charges with their ground state (12 atoms, 32 k-points): 7.3 min on 4 vCPUs (AMD EPYC).", "Our DFT code, r²SCAN DFPT Γ-point phonons with their ground state (12 atoms, 32 k-points): 5.4 min on 16 vCPUs (AMD EPYC).", "pydefect, finite-size charge corrections, 12 runs: 2 to 3 s each on 4 vCPUs, summing to 27 s.", "Its runs, timed or not, include those on the perfect crystal, and any on an element, but not those behind its hull of competing phases."]}}